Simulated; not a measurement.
{"formula": "CaAgZnSn2", "space_group": "I-4m2", "property": "electric field gradients and quadrupole couplings", "method": {"name": "r²SCAN", "program": "dft", "known_error": "In our tests on 74 crystals, 83 quadrupole couplings of various elements lay typically 10% from the measured ones, and within 25% four times in five, though small ones can be far off."}, "notes": ["The gradients are for atoms at rest. Vzz is the tensor's principal value of largest size. A coupling is the size of eQVzz/h, for the isotope's tabulated quadrupole moment Q (Stone, IAEA, INDC(NDS)-0833, 2021).", "Spin–orbit coupling is left out, which can move the gradients at and beside Sn. In our tests it moved some heavy elements' by next to nothing, and Bi's in Bi₂Se₃ by over half.", "The remaining notes are on the crystal's structure and ground state.", "r²SCAN puts grey tin, the reference for Sn, about 0.1 eV per atom too far below white tin, the metal (against the real difference in Mehl et al., arXiv:2010.07168). So a metal's formation energy can be about 0.1 eV too high for each Sn atom, as our fit to measured intermetallics also finds, with a wide scatter. That changes its energy above the hull only where elemental Sn is a competing phase."], "caution": "Some of these results are doubtful; see the notes after them.", "values": {"sites": {"Ca": {"Vzz_1e21_V_per_m2": 0.74, "asymmetry": 0.0, "isotope": "43Ca", "quadrupole_coupling_size_MHz": 0.729, "highest_NQR_line_MHz": 0.156}, "Ag": {"Vzz_1e21_V_per_m2": -3.75, "asymmetry": 0.0}, "Zn": {"Vzz_1e21_V_per_m2": -2.19, "asymmetry": 0.0, "Vzz_axis": "along c", "isotope": "67Zn", "quadrupole_coupling_size_MHz": 6.47, "highest_NQR_line_MHz": 1.94}, "Sn": {"Vzz_1e21_V_per_m2": 7.28, "asymmetry": 0.23}}}, "structure": {"cell": {"a": 4.494, "c": 11.896}, "sites": [["Ca", "2a", 0, 0, 0], ["Ag", "2c", 0, 0.5, 0.25], ["Zn", "2d", 0, 0.5, 0.75], ["Sn", "4e", 0, 0, 0.3827]], "relaxed_in": "r²SCAN", "starting_structure": "a calculated one from the Alexandria database"}, "ground_state": {"method": "r²SCAN", "program": "dft", "energy_above_hull_meV_per_atom": 48, "magnetic_order": "none"}, "notes_on_the_results": {"notes": ["At Ca, Ag and Sn, a coarser mesh of k-points may change the gradient by up to a quarter, or by 0.04 × 10²¹ V/m² where it is small."]}, "run_times": {"this_property": ["r²SCAN single point with electric field gradients (5 atoms, 3,888 k-points): 17 s on 16 vCPUs (AMD EPYC).", "r²SCAN single point with electric field gradients (5 atoms, 1,600 k-points): 34 s on 4 vCPUs (Intel Xeon).", "Together these used 6.8 vCPU-minutes."]}}